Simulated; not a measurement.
{"formula": "Ba2MoO5", "space_group": "P1", "property": "Pockels effect", "method": {"name": "r²SCAN perturbation theory for χ⁽²⁾, the Raman tensors, the Born charges and the vibrations at Γ, in a clamped cell at 0 K and at low optical frequency", "program": "The DFT code, with our own scripts for combining those by Veithen, Gonze and Ghosez's formula", "known_error": "In our tests on ten bulk crystals with gaps over 1.5 eV in r²SCAN, a main entry was typically 16% from the measured one and 0.6 to 1.3 times it, but three or four times off against films of AlN and GaN, and other entries were rougher."}, "notes": ["r is in Voigt's notation, with x, y and z along a, b and c. Symmetry gives the entries that aren't listed, and all change sign in the inverted crystal.", "Each largest value is over all polarisations of the light and directions of the field. The field's sense, which isn't given, is the one that makes r positive, and its parts' signs follow that.", "A field E changes the refractive index n by −n³rE/2.", "The electrons' and the ions' parts are given for the six largest entries only.", "The remaining notes are on the crystal's structure and ground state.", "The gap in r²SCAN is typically 20 to 30% too narrow, by our tests."], "caution": "The crystal's structure or ground state is in some doubt; see the notes after the results.", "structure": {"cell": {"a": 4.436, "b": 11.704, "c": 11.982, "alpha": 90, "beta": 90.26, "gamma": 90.21}, "sites": [["Ba", "1a", 0, 0, 0], ["Ba", "1a", 0.0018, 0.0304, 0.3561], ["Ba", "1a", 0.0064, 0.53, 0.2794], ["Ba", "1a", 0.0198, 0.5007, 0.6353], ["Ba", "1a", 0.5083, 0.2306, 0.1346], ["Ba", "1a", 0.5209, 0.7013, 0.8562], ["Ba", "1a", 0.5223, 0.2012, 0.779], ["Ba", "1a", 0.5331, 0.7308, 0.5002], ["Mo", "1a", 0.1089, 0.929, 0.695], ["Mo", "1a", 0.4198, 0.8022, 0.1953], ["Mo", "1a", 0.4245, 0.3026, 0.4403], ["Mo", "1a", 0.9354, 0.4287, 0.9403], ["O", "1a", 0.0115, 0.8873, 0.5569], ["O", "1a", 0.0146, 0.8332, 0.8061], ["O", "1a", 0.0149, 0.1179, 0.1749], ["O", "1a", 0.021, 0.5733, 0.9057], ["O", "1a", 0.0226, 0.0733, 0.7291], ["O", "1a", 0.0281, 0.618, 0.4603], ["O", "1a", 0.0247, 0.8067, 0.1957], ["O", "1a", 0.0287, 0.3331, 0.8292], ["O", "1a", 0.0295, 0.3083, 0.4399], ["O", "1a", 0.0326, 0.3876, 0.0785], ["O", "1a", 0.504, 0.9239, 0.696], ["O", "1a", 0.5073, 0.1579, 0.4064], ["O", "1a", 0.5111, 0.1128, 0.9597], ["O", "1a", 0.508, 0.658, 0.2298], ["O", "1a", 0.5139, 0.8979, 0.3067], ["O", "1a", 0.5174, 0.3976, 0.3284], ["O", "1a", 0.5162, 0.8441, 0.0575], ["O", "1a", 0.5225, 0.6134, 0.6753], ["O", "1a", 0.5251, 0.3447, 0.578], ["O", "1a", 0.5402, 0.4228, 0.9394]], "relaxed_in": "r²SCAN", "starting_structure": "a calculated one from the Alexandria database"}, "values": {"largest_r_pm_per_V": 0.97, "largest_n3r_pm_per_V": 5.68, "largest_n3r_over_the_permittivity_along_the_field_pm_per_V": 0.55, "of_the_largest_r": {"light_polarised": "at θ = 80° from z and φ = −135° from x", "field": "at θ = 79° from z and φ = −77° from x", "electrons_part_pm_per_V": 0.02, "ions_part_pm_per_V": 0.95, "clamped_permittivity_along_the_field": 10.3, "vibrations_that_give_most": [{"frequency_cm-1": 94, "part_pm_per_V": 0.53, "kinetic_energy": "36% on Mo, 33% on O and 31% on Ba"}, {"frequency_cm-1": 290, "part_pm_per_V": -0.38, "kinetic_energy": "87% on O"}]}, "r_pm_per_V": {"r62": -0.9, "r53": -0.75, "r21": 0.21, "r11": 0.14, "r41": -0.1, "r52": 0.07, "r22": -0.06, "r51": -0.03, "r43": -0.03, "r31": -0.02, "r63": 0.02, "r33": -0.02, "r42": -0.02, "r12": -0.02, "r23": -0.02, "r32": -0.01, "r61": 0.0, "r13": 0.0}, "electrons_parts_pm_per_V": {"r62": 0.01, "r53": -0.31, "r21": 0.01, "r11": 0.31, "r41": -0.07, "r52": -0.07}, "ions_parts_pm_per_V": {"r62": -0.91, "r53": -0.44, "r21": 0.2, "r11": -0.17, "r41": -0.03, "r52": 0.14}, "refractive_indices_for_light_polarised": {"at θ = 90° from z and φ = −99° from x": 1.795, "at θ = 89° from z and φ = 171° from x": 1.818, "at θ = 1° from z and φ = −4° from x": 1.857}}, "ground_state": {"method": "r²SCAN", "program": "dft", "energy_above_hull_meV_per_atom": 77, "magnetic_order": "none"}, "notes_on_the_results": {"notes": ["The electrons' response keeps r²SCAN's own gap, which is about 2.6 eV on its k-mesh, though a mesh can miss the band edges. The cell is clamped, as above its acoustic resonances, so the part that a piezoelectric strain adds is left out.", "The product n³r is largest for about the same light and field as r.", "The ratio of n³r to the clamped permittivity along the field is largest for about the same light and field as r.", "The remaining notes are on the crystal's structure and ground state.", "The crystal lies 77 meV per atom above another structure of this formula, one built by analogy with a form of Ba₂IrO₅, in space group Pna2_1."]}, "run_times": {"this_property": ["r²SCAN DFPT Raman tensors and χ⁽²⁾ with their ground state (32 atoms, 20 k-points, further k-points of its own for the field's response): 5.5 min on 16 vCPUs (Intel Xeon).", "r²SCAN DFPT Γ-point phonons, permittivity and Born charges with their ground state (32 atoms, 24 k-points, further k-points of its own for the field's response): 2.5 min on 16 vCPUs (AMD EPYC 9R45).", "Together these used 2.1 vCPU-hours."]}}